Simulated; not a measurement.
{"formula": "Ca4ScZn5", "space_group": "P4/mmm", "property": "optical response and colour of a metal", "method": {"name": "r²SCAN", "program": "dft", "known_error": "In our tests on 21 metals, its reflectance near 633 nm missed the measured one by 4 percentage points in the median, but by 19 to 28 in copper, TiN and AuAl₂, and in an earlier test by 38 in VN."}, "notes": ["The spectrum is that of independent particles, without local fields or spin–orbit coupling. The free electrons' damping isn't calculated, but taken as 0.1 eV. The transitions between bands are smeared by 0.1 eV, and their lifetimes, which would smooth peaks and dips, are left out.", "A reflectance is a flat surface's at normal incidence, and the colour is that of its mirror reflection in daylight. They and ε are means over polarisations. The film is free-standing and has that mean ε, and the sunlight is AM1.5G. The sphere is far smaller than the wavelength, and a value for a range is a mean over photon energy. The dip is the lowest clear local minimum from 390 to 750 nm, and its place is only rough.", "The lowest plasmon is taken as the first energy at which ε₁ rises through zero with an ε₂ under 2, or under 5 if that zero is sharp. The strongest peak of energy loss can lie far higher. Over 8 eV ε₁ often grazes zero, so the plasmon can be many eV wide, and another zero could have counted. Its energy hasn't been tested against measurement."], "values": {"unscreened_plasma_energy_of_free_electrons_eV": 5.03, "least_unscreened_plasma_energy_over_polarisations_eV": 4.23, "polarisation_of_plasmon_and_onset": "across c", "lowest_plasmon_eV": 11.89, "interband_onset_eV": null, "reflectance_percent": {"450 nm": 51, "550 nm": 48, "633 nm": 46, "650 nm": 51}, "permittivity_at_633_nm": {"ε1": -2.4, "ε2": 7.6}, "dip_in_reflectance": {"wavelength_nm": 610, "reflectance_percent": 43}, "interband_ε2": {"0.5 eV": 70, "0.75 eV": 27, "1 eV": 14, "1.25 eV": 11, "1.5 eV": 9.0, "2 eV": 7.9, "3 eV": 7.5, "5 eV": 4.6}, "plasmonic_quality_−ε1/ε2_at_633_nm": 0.31, "colour_CIELAB": {"L*": 75, "a*": -2, "b*": -3, "C*": 4}, "sunlight_absorbed_by_an_opaque_piece_percent": 35, "daylight_through_a_10_nm_film_percent": 39, "width_of_hyperbolic_range_eV": 0.0, "absorption_of_a_small_sphere_in_water_um2_per_um3": {"400 to 700 nm": 29, "700 to 1350 nm": 7.2}, "mean_interband_ε2_from_800_to_2500_nm": 20}, "structure": {"cell": {"a": 3.568, "c": 18.064}, "sites": [["Ca", "2g", 0, 0, 0.1893], ["Ca", "2g", 0, 0, 0.3965], ["Sc", "1a", 0, 0, 0], ["Zn", "1d", 0.5, 0.5, 0.5], ["Zn", "2h", 0.5, 0.5, 0.0791], ["Zn", "2h", 0.5, 0.5, 0.2943]], "relaxed_in": "r²SCAN", "starting_structure": "a calculated one from the Alexandria database"}, "ground_state": {"method": "r²SCAN", "program": "dft", "energy_above_hull_meV_per_atom": 29, "magnetic_order": "none"}, "notes_on_the_results": {"notes": ["The free electrons' plasma energy is 5.03 eV (5.4 across c and 4.2 along c). The plasmon is given for light polarised across c, where the crystal conducts best. With the transitions between bands, the lowest plasmon lies at 11.89 eV, where that polarisation's ε₁ rises through zero and ε₂, with the free electrons' part, is 0.23.", "Up to 8 eV, the mean ε₂ of the transitions between bands has local peaks of 11 at 2.3 eV and 2.7 at 7.6 eV. For light polarised across c, the ε₂ of the transitions between bands is already over 1 at 0.3 eV, the lowest energy that is looked at, so no onset is given. A clear window, in which it stays under 1 just above the plasmon, is looked for only where the plasmon lies under 5 eV.", "At 633 nm, depending on the polarisation, it reflects 45% across c and 48% along c, a contrast of 3 points.", "Between 0.5 and 5 eV, a small sphere of it in water absorbs with its most prominent peak at 1.92 eV, where its cross-section for each volume is 29 μm² per μm³ and ε is −4.0 + 5.8i for the polarisation that absorbs most. By 5 eV that cross-section has risen further, to 109. The sphere's plasmon needs ε₁ near −3.5 and a small ε₂."]}, "run_times": {"this_property": ["r²SCAN single point with independent-particle optics (10 atoms, 288 k-points, 151 bands, k·p interpolation between the k-points): 2.0 min on 4 vCPUs (AMD EPYC)."]}}